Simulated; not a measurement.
{"formula": "AuSe", "space_group": "C2/m", "property": "relaxed structure and ground state", "method": {"name": "BEEF-vdW", "program": "VASP 6.6.1", "in_general": "The crystal is relaxed with density functional theory in VASP, a plane-wave PAW code, using BEEF-vdW, a nonlocal van der Waals functional that was trained on molecules, solids and surfaces, with spin. DFT starts from a learned potential's guess (PET-MAD or PET-OMat) where that lies near the starting structure, and from the starting structure too where the guess goes far. A few collinear magnetic orders are tried wherever a moment survives, and the relaxation keeps the starting symmetry unless such an order lowers it. All this is at 0 K, for perfectly ordered crystals, without zero-point energy, spin–orbit coupling or a Hubbard U. VASP gives the energies, forces and stresses, and our own optimiser moves the atoms and the cell, with the stress corrected for the finite cutoff.", "caveats": ["Another known form has the same space group, so a measurement may be of that."]}, "values": {"volume_Å3_per_atom": 27.04, "density_g_per_cm3": 8.47, "formation_energy_eV_per_atom": -0.102, "band_gap_eV": 0.17, "least_direct_gap_eV": 1.08, "magnetic_order": "none"}, "structure": {"cell": {"a": 9.098, "b": 3.77, "c": 6.507, "beta": 104.23}, "sites": [["Au", "2a", 0, 0, 0], ["Au", "2d", 0, 0.5, 0.5], ["Se", "4i", 0.1445, 0, 0.7249]], "relaxed_in": "BEEF-vdW", "starting_structure": "a measured one from the Crystallography Open Database", "before_relaxation": {"space_group": "C2/m", "cell": {"a": 8.355, "b": 3.663, "c": 6.262, "beta": 106.03}, "sites": [["Au", "2a", 0, 0, 0], ["Au", "2d", 0, 0.5, 0.5], ["Se", "4i", 0.162, 0, 0.732]]}}, "measured": ["Measured at an unlisted temperature: a = 8.355 Å, b = 3.663 Å, c = 6.262 Å and β = 106.03° (Rabenau and Schulz, Journal of the Less Common Metals, 1976; COD 1510294). The relaxed volume is 17.4% larger. In the measured cell, the relaxed fractional coordinates put every atom within 0.15 Å of its measured place."], "notes_on_the_results": {"notes": ["Relaxed AuSe: space group C2/m, 4 atoms in the primitive cell, 27.04 Å³ per atom, 8.47 g/cm³", "Neighbours: Au1 has 2 Se at 2.47 Å (180° apart). Au2 has 4 Se at 2.55 Å [AuSe₄ square, angles 84 to 96°]. Se has 3 Au (1 at 2.47 and 2 at 2.55 Å). The shortest Au–Au distance is 3.76 Å.", "The strongest bonds, judged by their lengths, form layers, and the shortest contact between those is Au–Se at 3.79 Å.", "Formation energy: −0.102 eV per atom, from fcc Au (space group Fm-3m) and trigonal Se (space group P3_121).", "Magnetism: no moments survive from a start with parallel spins.", "Band gap (BEEF-vdW): 0.17 eV, indirect, from the zone-boundary point k = (1, 0, −0.5) to a point near k = (0.97, 0.3, 0.02). The least direct gap is 1.08 eV, at a point near k = (0.8, 0.24, 0.19). Here k is in the reciprocal axes of the conventional cell."]}, "run_times": {"this_calculation": ["VASP, BEEF-vdW single point, 2 runs (4 atoms): 34 s (50 k-points, spin-polarised, light settings) and 41 s (240 k-points) on 16 vCPUs.", "The learned potential PET-OMat, finite-difference Hessian to precondition DFT's relaxation, 3 runs (4 atoms): 9 to 10 s each on 4 vCPUs (AMD EPYC), summing to 28 s.", "VASP, BEEF-vdW relaxation, 3 runs (4 atoms): from 65 s (100 k-points, 3 steps) to 2.2 min (98 k-points, 5 steps) on 16 vCPUs (Intel Xeon), summing to 5.1 min.", "VASP, BEEF-vdW single point with band energies (4 atoms, 192 k-points, bands at 372 k-points): 2.0 min on 16 vCPUs (Intel Xeon).", "Together these used 2.3 vCPU-hours."]}}